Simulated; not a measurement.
{"formula": "BaMnMo2O8", "space_group": "R-3", "property": "Bader charges", "method": {"name": "r²SCAN+U (U = 1.7 eV on Mn and 2.7 eV on Mo), with Bader's analysis of the density", "program": "our DFT code", "known_error": "In our tests on over 100 crystals, our DFT code's and VASP's mean charges of an element differed by 0.01 e in the median, and by about 0.3 e at most, in perchlorates, where our DFT code's match a calculation with all the electrons."}, "notes": ["A Bader charge is not an oxidation state: in a salt it's usually smaller, and in an alloy it also counts how the atoms share the space.", "Our own script averages the atoms' charges, and gives any maximum of the density on a bond between two like atoms of a non-metal or metalloid to those atoms.", "The remaining notes are on the crystal's structure and ground state.", "In our tests on oxides of divalent Mn or Ni, the gap in r²SCAN with a U was mostly too narrow, by up to 1.8 eV.", "r²SCAN+U can choose the wrong magnetic order, or give one to a crystal that really has none."], "values": {"mean_charges_e": {"Ba": 1.68, "Mn": 1.64, "Mo": 2.7, "O": -1.09}, "mean_basin_volumes_Å3": {"Ba": 24.7, "Mn": 9.7, "Mo": 10.7, "O": 15.2}}, "structure": {"cell": {"a": 5.277, "c": 22.092}, "sites": [["Ba", "3a", 0, 0, 0], ["Mn", "3b", 0, 0, 0.5], ["Mo", "6c", 0, 0, 0.243], ["O", "6c", 0, 0, 0.3227], ["O", "18f", 0.0015, 0.3263, 0.2228]], "relaxed_in": "r²SCAN+U (U = 1.7 eV on Mn and 2.7 eV on Mo)", "starting_structure": "a calculated one from the Alexandria database"}, "ground_state": {"method": "r²SCAN+U", "program": "our DFT code", "energy_above_hull_meV_per_atom": 81, "magnetic_order": "antiferromagnetic"}, "run_times": {"this_property": ["Our DFT code, r²SCAN+U single point with Bader charges (24 atoms, 128 k-points, spin-polarised): 47 s on 16 vCPUs (AMD EPYC)."]}}